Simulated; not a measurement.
{"title": "The residual resistivity of HfN (rock salt) with Si on sites of Hf, 2.9 for each 100 of all its sites, which is 6% of its Hf sites", "composition, at.%": {"Hf": 47.1, "N": 50.0, "Si": 2.9}, "the perfect crystal": "HfN (rock salt), Fm-3m (225)", "series": ["The residual resistivity of HfN (rock salt) with Si on sites of Hf", "The residual resistivity of HfN (rock salt) with defects, about 3 for each 100 of all the crystal's sites", "The residual resistivity of nitrides with Si on sites of the other element, about 3 for each 100 of all the crystal's sites"], "method": "The Kubo–Greenwood formula, summed by our own script on the levels and velocities of plane-wave PAW DFT in VASP 6.6.1, in r²SCAN, PBEsol and LDA, all on structures that PBEsol relaxed at 520 eV on 2×2×2 k-points. Each method has one self-consistent run on each cell, on 8 other inequivalent k-points, at 400 eV, with a Gaussian smearing of 0.1 eV and the PBE PAW datasets N, Si and Hf_pv. The runs have no spin, and no moments were tried. A periodic cell conducts perfectly by itself, so each one's conductivity, as a mean over directions, was summed with an added scattering rate η of 0.1 to 0.5 eV (a Lorentzian's half width), and fitted to 1/(ρ + aη) + cη. The result is the cells' mean ρ, and the extrapolation is our own. The atoms are at rest, so it leaves out phonons, as well as grain boundaries, surfaces, spin–orbit coupling and localisation beyond the cell.", "structures found by": "Three supercells of different shapes each had 104 Hf and 104 N sites. In each, 6 random Hf atoms were replaced by Si. Each cell was shaken and relaxed on the learned potential PET-MAD, and PBEsol then relaxed its atoms and its cell. The disorder is frozen in, and wasn't annealed. We didn't calculate whether the crystal would hold so much, or would hold it in this form, so a real film may instead have other defects, clusters or a second phase.", "our tests": "We compared about 680 of our results with about 3 defects for each 100 sites, in PBEsol, with the dilute limit by another method and program, which they needn't match exactly. In hosts with ample carriers, about 530 defects with no spin gave a median of 0.99 times that limit, with four fifths between 0.78 and 1.22 times, and all between 0.3 and 2.5. Another 70 weak scatterers, whose limit is under 5 µΩ·cm, gave 0.8 to 2.3 times, and 34 that were run with spin 0.2 to 1.9. In semimetals and other hosts with few carriers, 46 gave 0.1 to 3.3 times. That leaves out the cases that we call unresolved and ten whose guests lay in another place, and no larger amount was compared. The functionals share these errors, so their spread is no bound on them.", "lab check": "This method narrowly passed its lab check on crystals. r²SCAN (or PBEsol, for three with moments) was off by a factor of 1.32 on average, where our limit for passing is 1.35, against the measured residual resistivities of 21 crystals with 2 to 26% of vacancies or solutes. It gave 0.6 to 1.3 times the measured value, but 3.5 times for one nitride whose perfect crystal is unstable. It put in the right order all ten pairs that differ only in amount, and whose measured values differ by over 20%. None had interstitials or exchanged atoms, and none was of NiAl, TiN, Ru, Mo, Rh or Ir.", "results": {"r²SCAN": {"the residual resistivity, in µΩ·cm": 29.7, "the same from each cell alone, µΩ·cm": [36.6, 29.3, 23.2], "the same from η of 0.2 to 0.6 eV, µΩ·cm": 32.1, "the same for the perfect crystal, which should give zero, µΩ·cm": 0.1, "states at the Fermi level, per eV and atom": 0.28, "the perfect crystal's states there": 0.28}, "PBEsol": {"the residual resistivity, in µΩ·cm": 27.9, "the same from each cell alone, µΩ·cm": [34.6, 27.0, 22.0], "the same from η of 0.2 to 0.6 eV, µΩ·cm": 30.2, "the same for the perfect crystal, which should give zero, µΩ·cm": 0.1, "states at the Fermi level, per eV and atom": 0.29, "the perfect crystal's states there": 0.29}, "LDA": {"the residual resistivity, in µΩ·cm": 27.8, "the same from each cell alone, µΩ·cm": [34.6, 26.7, 22.0], "the same from η of 0.2 to 0.6 eV, µΩ·cm": 30.1, "the same for the perfect crystal, which should give zero, µΩ·cm": 0.1, "states at the Fermi level, per eV and atom": 0.29, "the perfect crystal's states there": 0.29}}, "the methods' range, as % of their mean": 7, "the resistivity over the number of defects for each 100 of all the sites, µΩ·cm": {"r²SCAN": 10, "PBEsol": 9.7, "LDA": 9.6}, "each element's rough share of the states at the Fermi level within the atoms' spheres, in r²SCAN, %": {"Hf": 81, "N": 17, "Si": 2}, "the relaxed cells, in PBEsol": {"density, g/cm³": 13.6, "the perfect crystal's density, g/cm³": 14.1, "swelling over the perfect crystal with as many sites, % by volume (unsure by 0.5 points or more)": -1.2, "the largest principal strain of any cell against the perfect crystal, at equal volumes, % (unsure by up to 2 points)": 0.2, "rms move of the atoms from their sites, Å": 0.1, "shortest and typical distance from an atom of the first element to the nearest of the second, Å": {"Si–Si": [2.87, 4.82], "Si–Hf": [2.96, 3.09], "Si–N": [1.82, 1.92], "Hf–Hf": [3.1, 3.14], "Hf–N": [2.19, 2.22], "N–N": [2.73, 3.14]}}, "the first cell": {"vectors, Å": [[6.704, -8.937, 6.713], [-11.176, -6.704, 0.002], [4.469, -6.698, -11.183]], "atoms, Å": [["N", -2.22, -17.88, -4.7], ["N", -2.23, -8.92, -8.93], ["N", 6.7, -15.63, -2.01], ["N", 8.93, -13.41, -2.21], ["N", -0.01, -17.6, -2.22], ["N", 2.24, -11.16, -6.71], ["N", 4.48, -8.92, -6.72], ["N", -4.48, -13.41, -6.92], ["N", -0.01, -15.64, -4.27], ["N", 2.23, -13.42, -4.45], ["N", 4.47, -11.16, -4.47], ["N", -4.47, -15.65, -4.46], ["N", 1.97, -15.64, -2.23], ["N", 4.48, -13.41, -2.23], ["N", 6.71, -11.16, -2.22], ["N", -2.08, -15.64, -2.23], ["N", -4.47, -8.92, -6.72], ["N", 4.71, -15.64, 0.01], ["N", 6.7, -13.62, 0.0], ["N", -2.24, -17.86, -0.02], ["N", -2.24, -11.19, -6.72], ["N", 0.01, -8.72, -6.71], ["N", 1.99, -6.7, -6.72], ["N", -6.69, -11.19, -6.73], ["N", -2.24, -13.4, -4.46], ["N", 0.01, -11.16, -4.46], ["N", 2.24, -8.93, -4.26], ["N", 4.48, -6.7, -4.46], ["N", -4.47, -11.18, -4.46], ["N", 0.0, -13.64, -2.23], ["N", 2.24, -10.93, -2.23], ["N", 4.31, -8.94, -2.24], ["N", -4.47, -13.42, -2.23], ["N", 0.01, -15.63, -0.2], ["N", 2.22, -13.42, 0.0], ["N", 4.48, -11.16, -0.01], ["N", -4.47, -15.65, -0.02], ["N", -4.48, -6.7, -4.46], ["N", 4.47, -13.4, 2.23], ["N", 6.7, -11.17, 2.24], ["N", -2.24, -15.64, 2.26], ["N", -2.24, -8.94, -4.47], ["N", 0.01, -6.7, -4.66], ["N", 2.23, -4.46, -4.48], ["N", -6.7, -8.93, -4.47], ["N", -2.23, -11.16, -2.23], ["N", 0.24, -8.94, -2.24], ["N", 2.23, -6.92, -2.23], ["N", -6.71, -11.16, -2.23], ["N", -2.23, -13.4, -0.01], ["N", 0.0, -11.16, -0.01], ["N", 2.24, -8.93, -0.22], ["N", 4.47, -6.7, -0.03], ["N", -4.47, -11.18, -0.02], ["N", 0.0, -13.4, 2.26], ["N", 2.22, -11.16, 2.25], ["N", 4.47, -8.94, 2.26], ["N", -4.49, -13.4, 2.48], ["N", -6.7, -6.7, -2.24], ["N", 2.21, -13.4, 4.48], ["N", 4.46, -11.16, 4.48], ["N", -4.49, -15.39, 4.47], ["N", -4.46, -8.94, -2.23], ["N", -2.24, -6.7, -2.24], ["N", 0.0, -4.45, -2.23], ["N", -8.95, -8.94, -2.24], ["N", -2.25, -8.95, 0.0], ["N", 0.0, -6.7, -0.02], ["N", 2.23, -4.46, -0.01], ["N", -6.71, -8.94, 0.0], ["N", -2.24, -11.18, 2.26], ["N", -0.01, -8.94, 2.25], ["N", 2.23, -6.69, 2.26], ["N", -6.7, -11.19, 2.49], ["N", -2.5, -13.39, 4.47], ["N", -0.02, -11.18, 4.48], ["N", 2.23, -8.93, 4.47], ["N", 4.62, -6.55, 4.48], ["N", -0.17, -18.02, -6.7], ["N", -6.71, -4.47, 0.0], ["N", 6.68, -17.87, -4.47], ["N", 8.93, -15.62, -4.49], ["N", -0.01, -20.11, -4.73], ["N", -4.47, -6.7, 0.0], ["N", -2.25, -4.46, 0.0], ["N", 0.01, -2.23, 0.0], ["N", -8.95, -6.7, 0.19], ["N", -4.47, -8.94, 2.27], ["N", -2.24, -6.7, 2.24], ["N", 0.01, -4.47, 2.25], ["N", -4.47, -15.43, -8.94], ["N", 2.22, -15.63, -6.71], ["N", 4.47, -13.39, -6.71], ["N", 6.95, -11.19, -6.71], ["N", -2.21, -15.9, -6.7], ["N", 2.22, -17.86, -4.48], ["N", 4.48, -15.63, -4.48], ["N", 6.71, -13.4, -4.49], ["N", -2.45, -13.41, -8.94], ["N", 0.0, -11.18, -8.93], ["N", 2.23, -8.92, -8.93], ["N", -6.45, -13.39, -8.94], ["N", -4.47, -11.43, -8.94], ["N", 0.01, -13.4, -6.71], ["Si", -2.18, -17.92, -6.7], ["Si", -4.47, -13.4, -8.93], ["Si", 0.01, -15.63, -2.23], ["Si", 0.01, -6.69, -6.72], ["Si", 2.23, -8.93, -2.23], ["Si", -4.51, -13.4, 4.48], ["Hf", 6.7, -13.39, -6.71], ["Hf", 2.21, -20.09, -4.46], ["Hf", 4.44, -17.86, -4.44], ["Hf", 6.71, -15.63, -4.48], ["Hf", 8.95, -13.41, -4.44], ["Hf", 0.0, -13.41, -8.93], ["Hf", 2.25, -11.15, -8.94], ["Hf", 4.47, -8.92, -8.94], ["Hf", -0.01, -15.63, -6.71], ["Hf", 2.22, -13.4, -6.69], ["Hf", 4.45, -11.14, -6.7], ["Hf", 0.0, -17.88, -4.44], ["Hf", 2.23, -15.65, -4.45], ["Hf", 4.47, -13.4, -4.45], ["Hf", 6.71, -11.17, -4.47], ["Hf", 0.0, -20.1, -2.24], ["Hf", 2.2, -17.87, -2.25], ["Hf", 4.46, -15.64, -2.23], ["Hf", 6.72, -13.38, -2.25], ["Hf", -2.26, -11.16, -8.96], ["Hf", -0.01, -8.94, -8.94], ["Hf", 2.24, -6.68, -8.95], ["Hf", -4.46, -15.66, -6.69], ["Hf", -2.22, -13.4, -6.7], ["Hf", 0.0, -11.2, -6.69], ["Hf", 2.25, -8.92, -6.72], ["Hf", 4.48, -6.71, -6.71], ["Hf", -2.24, -15.64, -4.48], ["Hf", -0.01, -13.4, -4.48], ["Hf", 2.24, -11.17, -4.47], ["Hf", 4.48, -8.93, -4.48], ["Hf", -2.22, -17.89, -2.23], ["Hf", 2.23, -13.41, -2.23], ["Hf", 4.47, -11.18, -2.24], ["Hf", 0.0, -17.88, -0.01], ["Hf", 2.23, -15.63, -0.01], ["Hf", 4.46, -13.41, -0.01], ["Hf", 6.7, -11.14, 0.01], ["Hf", -4.47, -11.16, -6.72], ["Hf", -2.23, -8.94, -6.71], ["Hf", 2.25, -4.47, -6.72], ["Hf", -4.47, -13.42, -4.47], ["Hf", -2.22, -11.17, -4.48], ["Hf", 0.0, -8.94, -4.47], ["Hf", 2.25, -6.69, -4.48], ["Hf", -4.46, -15.65, -2.25], ["Hf", -2.23, -13.41, -2.25], ["Hf", 0.01, -11.15, -2.24], ["Hf", 4.47, -6.71, -2.25], ["Hf", -2.25, -15.63, 0.01], ["Hf", 0.0, -13.4, 0.01], ["Hf", 2.24, -11.18, 0.0], ["Hf", 4.48, -8.92, 0.02], ["Hf", -2.23, -17.88, 2.24], ["Hf", -0.01, -15.63, 2.26], ["Hf", 2.23, -13.4, 2.22], ["Hf", 4.46, -11.16, 2.23], ["Hf", -6.71, -11.17, -4.49], ["Hf", -4.46, -8.94, -4.5], ["Hf", -2.23, -6.71, -4.48], ["Hf", 0.0, -4.47, -4.47], ["Hf", -4.46, -11.19, -2.23], ["Hf", -2.22, -8.93, -2.24], ["Hf", 0.0, -6.7, -2.23], ["Hf", 2.23, -4.45, -2.23], ["Hf", -4.48, -13.42, 0.0], ["Hf", -2.25, -11.18, 0.02], ["Hf", 0.0, -8.94, 0.0], ["Hf", 2.25, -6.69, 0.02], ["Hf", -4.48, -15.64, 2.22], ["Hf", -2.25, -13.4, 2.24], ["Hf", -0.01, -11.17, 2.22], ["Hf", 2.24, -8.92, 2.25], ["Hf", 4.46, -6.71, 2.22], ["Hf", -2.25, -15.62, 4.47], ["Hf", -0.03, -13.41, 4.49], ["Hf", 2.23, -11.16, 4.48], ["Hf", 4.47, -8.94, 4.48], ["Hf", -6.73, -8.92, -2.23], ["Hf", -4.47, -6.7, -2.24], ["Hf", -2.22, -4.47, -2.24], ["Hf", 0.0, -2.25, -2.24], ["Hf", -6.71, -11.18, 0.01], ["Hf", -4.48, -8.94, 0.03], ["Hf", -2.24, -6.71, -0.01], ["Hf", 0.01, -4.46, 0.01], ["Hf", -4.48, -11.17, 2.23], ["Hf", -2.24, -8.95, 2.23], ["Hf", 0.01, -6.7, 2.23], ["Hf", 2.25, -4.49, 2.24], ["Hf", -2.25, -11.17, 4.5], ["Hf", -0.02, -8.94, 4.49], ["Hf", -8.93, -8.94, 0.01], ["Hf", -6.72, -6.71, 0.01], ["Hf", -4.49, -4.46, 0.02], ["Hf", -2.23, -2.21, 0.01], ["Hf", 11.15, -15.63, -4.46], ["Hf", -6.7, -8.95, 2.25]]}, "run_times": ["relaxations with the learned potential PET-MAD, and not DFT, 4 runs (208 atoms): 17 to 68 s each on 4 vCPUs (AMD EPYC, Intel Xeon).", "PBEsol relaxation, in VASP, 5 runs (208 atoms): 1,002 to 4,571 s each on 32 vCPUs (AMD EPYC, Intel Xeon).", "r²SCAN single point with optical matrix elements, in VASP, 6 runs (208 atoms): 1,180 to 2,654 s each on 32 vCPUs (AMD EPYC, Intel Xeon).", "PBEsol single point with optical matrix elements, in VASP, 6 runs (208 atoms): 1,221 to 1,827 s each on 32 vCPUs (AMD EPYC, Intel Xeon).", "LDA single point with optical matrix elements, in VASP, 6 runs (208 atoms): 1,172 to 2,125 s each on 32 vCPUs (AMD EPYC, Intel Xeon)."]}